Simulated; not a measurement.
{"formula": "Ba5Sb2OSe", "space_group": "P4/mmm", "property": "Seebeck coefficient against doping and temperature", "of": {"carriers": "electrons"}, "method": {"name": "Boltzmann equation at a constant relaxation time, on r²SCAN's bands with spin–orbit coupling and without rVV10", "program": "The DFT code and BoltzTraP2 26.3.1", "known_error": "In our tests on 18 doped crystals with gaps under 1 eV in r²SCAN, it missed 76 measured coefficients by 24 μV/K in the median, and nine in ten by under 100. Our checks add no k-points between the lines that a note describes, so a value can occasionally be off by several times what they show, above all where many bands cross near an edge, as in a supercell."}, "notes": ["Each mass is that of one parabolic band with as many electrons and the same conductivity or Seebeck coefficient. Those are of the electrons alone, and count the undoped crystal's own among them.", "The values without an axis are for grains of all orientations side by side.", "While one sign of carrier conducts, the coefficient depends on how the relaxation time changes with energy, and not on its length. The second set of values has scattering in proportion to the density of states, which in doped crystals missed measurements by more, nearly always falling short, and sometimes had the wrong sign.", "Doping only moves the Fermi level in the static crystal's bands, which is crude at 10²¹ per cm³. Phonon drag and polarons are left out, and whether the crystal can be so doped or so heated isn't calculated.", "The remaining notes are on the crystal's structure and ground state.", "Without spin–orbit coupling, a narrow gap in r²SCAN+rVV10 of a compound of Sb, Te, Hg or Tl can be too wide as well as too narrow.", "With spin–orbit coupling a gap in r²SCAN+rVV10 is usually too narrow, so it needn't be nearer the real one than the gap without."], "caution": "Some of these results are doubtful; see the notes after them.", "values": {"net_doping_per_cm3": [1e+18, 1e+19, 1e+20, 1e+21], "seebeck_coefficient_microvolt_per_K": {"300 K": [-350, -167, -48, -45], "600 K": [-447, -255, -107, -79], "900 K": [-393, -331, -174, -106]}, "seebeck_coefficient_with_scattering_by_density_of_states_microvolt_per_K": {"300 K": [-298, -120, -13, -7], "600 K": [-384, -193, -37, 16], "900 K": [-348, -244, -71, 22]}, "seebeck_coefficient_by_axis_microvolt_per_K": {"a": {"300 K": [-350, -166, -51, -41], "600 K": [-448, -256, -108, -75], "900 K": [-385, -331, -173, -104]}, "c": {"300 K": [-355, -171, -22, -67], "600 K": [-442, -248, -92, -100], "900 K": [-469, -334, -189, -122]}}, "conductivity_over_relaxation_time_1e18_per_ohm_m_s": {"300 K": [0.095, 0.91, 6.9, 38], "600 K": [0.082, 0.79, 6.2, 36], "900 K": [0.085, 0.66, 5.5, 33]}, "conductivity_over_relaxation_time_by_axis_1e18_per_ohm_m_s": {"a": {"300 K": [0.13, 1.2, 9.3, 48], "600 K": [0.11, 1.1, 8.5, 46], "900 K": [0.12, 0.88, 7.4, 42]}, "c": {"300 K": [0.029, 0.29, 2.0, 19], "600 K": [0.025, 0.24, 1.7, 16], "900 K": [0.024, 0.2, 1.6, 13]}}, "undoped_seebeck_coefficient_microvolt_per_K": {"600 K": -23, "900 K": -34}, "undoped_seebeck_coefficient_with_scattering_by_density_of_states_microvolt_per_K": {"600 K": -158, "900 K": -100}, "undoped_seebeck_coefficient_by_axis_microvolt_per_K": {"a": {"600 K": 11, "900 K": -14}, "c": {"600 K": -529, "900 K": -300}}, "undoped_conductivity_over_relaxation_time_1e18_per_ohm_m_s": {"600 K": 0.0029, "900 K": 0.051}, "undoped_conductivity_over_relaxation_time_by_axis_1e18_per_ohm_m_s": {"a": {"600 K": 0.0041, "900 K": 0.072}, "c": {"600 K": 0.00056, "900 K": 0.011}}, "undoped_carriers_of_each_sign_per_cm3": {"600 K": 1.9e+16, "900 K": 4.1e+17}, "fermi_level_above_the_conduction_band_bottom_eV": {"300 K": [-0.04, 0.04, 0.2, 0.48], "600 K": [-0.14, -0.01, 0.17, 0.46], "900 K": [-0.26, -0.09, 0.13, 0.43]}, "conductivity_mass_in_electron_masses": {"300 K": [0.3, 0.31, 0.41, 0.74], "600 K": [0.35, 0.36, 0.45, 0.79], "900 K": [0.42, 0.43, 0.52, 0.86]}, "seebeck_mass_in_electron_masses": {"300 K": [0.33, 0.33, 0.35, 1.5], "600 K": [0.35, 0.35, 0.42, 1.4], "900 K": [0.43, 0.44, 0.55, 1.3]}, "highest_power_factor_over_relaxation_time_1e10_W_per_m_K2_s": {"300 K": 8.1, "600 K": 22, "900 K": 37}, "doping_at_that_power_factor_per_cm3": {"300 K": 8e+20, "600 K": 9e+20, "900 K": 1e+21}, "seebeck_coefficient_at_that_power_factor_microvolt_per_K": {"300 K": -51, "600 K": -81, "900 K": -106}, "with_a_coefficient_of_at_least_100_microvolt_per_K": {"highest_power_factor_over_relaxation_time_1e10_W_per_m_K2_s": {"300 K": 2.6, "600 K": 7.3}, "doping_at_that_power_factor_per_cm3": {"300 K": 2e+19, "600 K": 1e+20}, "seebeck_coefficient_at_that_power_factor_microvolt_per_K": {"300 K": -136, "600 K": -101}}, "gap_of_these_bands_eV": 0.72}, "structure": {"cell": {"a": 5.152, "c": 12.444}, "sites": [["Ba", "1a", 0, 0, 0], ["Ba", "2e", 0, 0.5, 0.5], ["Ba", "2h", 0.5, 0.5, 0.2518], ["Sb", "2g", 0, 0, 0.2925], ["O", "1d", 0.5, 0.5, 0.5], ["Se", "1c", 0.5, 0.5, 0]], "relaxed_in": "r²SCAN+rVV10", "starting_structure": "a calculated one from the Alexandria database"}, "ground_state": {"method": "r²SCAN+rVV10", "program": "dft", "energy_above_hull_meV_per_atom": 51, "magnetic_order": "none"}, "notes_on_the_results": {"notes": ["The undoped crystal's own electrons and holes change the coefficient by 10 μV/K or more up to 10¹⁸ per cm³ at 900 K, and the second set's often at heavier doping and lower temperature too. Those values hang on the gap, and on giving electrons and holes the same relaxation time. r²SCAN usually makes a gap too narrow. HSE06 gives these bands a gap of 0.94 eV.", "The bands have a gap of 0.72 eV, against a gap of 0.90 eV without spin–orbit coupling.", "The sums count the calculated bands' states within 1.2 eV of the band edges, with BoltzTraP2's limit on the Fermi function's argument (fd._FD_XMAX) set to 60. For the second set, our script finds the mean squared velocity at each energy in bins of 0.005 meV, on up to eight randomly shifted k-meshes.", "BoltzTraP2 interpolated the bands from 135 k-points that symmetry leaves distinct, and misses further points near the edges by about 1 meV. The crystal's lattice planes lie up to 12.4 Å apart, so each k-point near a band edge was put on a line of 12 across the zone, at right angles to those planes. As a check, the sums were repeated with lines of half as many, and with a Fourier series that is smoother from one line to the next, each time with other random shifts. That changes the given tables of Seebeck coefficients and conductivities by 2% or less, with a coefficient's size taken as at least 86 μV/K and at most 500.", "The undoped values hang on the gap, and the coefficient above all on the assumption that electrons and holes have the same relaxation time. At 600 K they hold only for a perfect crystal, since a real one's defects can outnumber so few carriers. At 300 K so few carriers cross the gap that they aren't given.", "The highest power factor is sought among the dopings of 10¹⁷ to 10²¹ per cm³ that give the coefficient the carriers' own sign, and leave the Fermi level within 0.5 eV of the gap. At 900 K it is still rising at one of those limits. At 300 and 600 K its coefficient is under 100 μV/K in size, so the carriers' own conduction of heat would leave a poor thermoelectric."]}, "run_times": {"this_property": ["r²SCAN single point, 2 runs (9 atoms): 10 s (32 k-points) and 11 s (147 k-points) on 4 vCPUs (AMD EPYC).", "r²SCAN single point with band energies, 2 runs (9 atoms, 72 k-points): 11 s (bands at 3 k-points) and 23 s (bands at 63 k-points) on 4 vCPUs (AMD EPYC).", "r²SCAN+SOC single point with band energies, 3 runs (9 atoms, 64 k-points): from 15 s (bands at 20 k-points) to 28 s (bands at 41 k-points) on 16 vCPUs (Intel Xeon), summing to 65 s.", "r²SCAN+SOC single point with band energies (9 atoms, 64 k-points, bands at 56 k-points): 3.3 min on 4 vCPUs (Intel Xeon).", "BoltzTraP2, band interpolation and Boltzmann transport, 3 runs (9 atoms, 13 bands): from 8 s (99 irreducible k-points) to 10 s (135 irreducible k-points) on 4 vCPUs (AMD EPYC), summing to 27 s.", "Together these used 36 vCPU-minutes."]}}